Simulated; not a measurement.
{"formula": "C", "space_group": "Fd-3m", "property": "a dopant's or impurity's charge states, levels and formation energy", "of": {"defect": "Zr on C's site"}, "series": ["Guests on C's site in C (Fd-3m)", "Zr on C's site in different crystals"], "results": {"r²SCAN": {"method": {"name": "r²SCAN supercell at one k-point, searched from several starting structures in PBEsol, corrected for its size, and set against HSE06's band edges, with the energies of the states that are stable or nearly so from a larger supercell of 280 atoms", "program": "VASP 6.6.1 for the supercells and the alignment of the band edges, and our DFT code for the host's permittivities, gap in HSE06 and competing phases, with our own scripts for the search, the relaxations and the size correction", "known_error": "As it's run here, against 33 measured levels of 4d and 5d metals on a site (21 in Si or Ge), this method was 0.18 eV off on average, or 14% of the gap (35% at worst), and mostly too high, where guessing mid-gap is 26% off. Any that it didn't find in the gap (5) count as at its edge. That passed our mark. The tests of the method as it's run here weren't blind: the calculation, and our rules for which values count, were refined after results on those cases had been seen, though nothing was fitted to them. Formation energies were checked only for 8 interstitial 3d metals in Si, and were 0.43 eV (16%) from measured ones on average, and mostly too low.", "formation_energies": "They are VASP's, all lowered by 0.06 eV, which is our DFT code's difference from it on single points at a charge of 0, each with its own elements. That is because VASP's PAW files here are lighter."}, "values": {"host_band_gap_in_HSE06_eV": 5.3, "stable_charges": [1, 0, -1], "transition_levels": [{"charges": "+1/0", "above_valence_band_eV": 0.69, "below_conduction_band_eV": 4.61}, {"charges": "0/-1", "above_valence_band_eV": 4.76, "below_conduction_band_eV": 0.54}], "formation_energy_with_fermi_level_at_valence_band_top_eV": {"+2": 15.44, "+1": 15.05, "0": 15.74, "-1": 20.5, "-2": 26.63}, "formation_energy_with_fermi_level_in_mid_gap_eV": 15.74, "growth_for_these_energies": {"favours_the_defect": "most", "chemical_potentials_from_elements_at_0_K_eV": {"Zr": -2.13, "C": 0.12}, "in_equilibrium_with": ["solid ZrC from the Materials Project"]}, "unpaired_electrons": {"+1": 1, "0": 0, "-1": 1}, "capture_of_a_carrier": {"charge_before": 1, "captures": "electron", "zero_phonon_line_eV": 4.61, "relaxation_energy_eV": 0.29, "mean_phonon_energy_meV": 93, "huang_rhys_factor": 3.1, "classical_barrier_to_nonradiative_capture_eV": 16.14, "emission_peak_if_radiative_eV": 4.32, "emission_width_at_300_K_eV": 0.4}}, "bader_charges": {"method": "Bader's partition of r²SCAN's density in our DFT code, on VASP's structures and spins, in units of e. They are usually much smaller than formal charges.", "by_the_cell's_charge": {"+1": {"guest": 1.85, "atom_that_it_replaces": 0.0, "nearest_neighbours": [{"element": "C", "count": 6, "mean_charge": -0.28, "in_the_perfect_crystal": 0.0}]}, "0": {"guest": 1.77, "atom_that_it_replaces": 0.0, "nearest_neighbours": [{"element": "C", "count": 7, "mean_charge": -0.26, "in_the_perfect_crystal": 0.0}]}, "−1": {"guest": 1.54, "atom_that_it_replaces": 0.0, "nearest_neighbours": [{"element": "C", "count": 4, "mean_charge": -0.34, "in_the_perfect_crystal": 0.0}]}}}, "second_code": {"method": "Our DFT code repeated the stable states in r²SCAN as single points on VASP's structures and spins, with its own PAW files and its own energies of the elements. It then searched each for a lower electronic state, with the spin free and the atoms held. The structures, the band edges, any change in a larger supercell and any hydrogen-like estimate are taken from the first calculation, so those aren't checked.", "levels_above_valence_band": {"(+1/0)": {"VASP_eV": 0.69, "dft_eV": 0.7, "difference_as_percent_of_the_gap": 0.3}, "(0/−1)": {"VASP_eV": 4.76, "dft_eV": 4.77, "difference_as_percent_of_the_gap": 0.2}}, "formation_energy_from_the_elements_in_mid_gap": {"VASP_eV": 13.56, "dft_eV": 13.5, "difference_as_percent": -0.4}, "search_by_charge": {"+1": "It found no state more than 0.05 eV lower.", "0": "It found no state more than 0.05 eV lower.", "−1": "It found no state more than 0.05 eV lower."}}, "g0w0": {"method": "Our DFT code ran G₀W₀ from r²SCAN, without spin–orbit coupling, on the host's own cell, with a k-mesh of 6×6×6, and on the defect's closed shells, with the supercell's 128 sites and one k-point. A closed shell's quasiparticle gives the level with the atoms held, and our own code corrects that for the cell's size, taking its charge as a point. VASP's energy of the relaxation that follows is added where an electron leaves, and subtracted where one arrives. A level that takes several electrons at once is the mean of its steps. These levels weren't converged in the cell's size or checked against measurements, and a d or f level can depend strongly on the functional from which G₀W₀ starts.", "host's_gap_eV": 5.78, "levels": {"(+1/0)": {"r²SCAN's_level_as_percent_of_HSE06's_gap": 13, "G₀W₀'s_level_above_its_valence_band_eV": 0.79, "as_percent_of_its_gap": 14, "steps": [{"from_charge": 0, "to_charge": 1, "G₀W₀'s_level_with_the_atoms_held_eV": 0.83, "r²SCAN's_relaxation_energy_in_the_first_supercell_eV": 0.23, "change_in_a_larger_supercell_eV": -0.28}]}, "(0/−1)": {"r²SCAN's_level_as_percent_of_HSE06's_gap": 90, "G₀W₀'s_level_above_its_valence_band_eV": 5.13, "as_percent_of_its_gap": 89, "steps": [{"from_charge": 0, "to_charge": -1, "G₀W₀'s_level_with_the_atoms_held_eV": 5.89, "r²SCAN's_relaxation_energy_in_the_first_supercell_eV": 0.41, "change_in_a_larger_supercell_eV": -0.35}]}}}}, "HSE06": {"method": {"name": "HSE06 supercell at one k-point, with the atoms relaxed from where r²SCAN left them after a search in PBEsol, and corrected for its size, with r²SCAN's changes of energy in a larger supercell of 280 atoms", "program": "Our DFT code, after the semilocal runs in VASP 6.6.1, with our own scripts for the search, the relaxations and the size correction", "known_error": "As it's run here, against 33 measured levels of 4d and 5d metals on a site (21 in Si or Ge), this method was 0.12 eV off on average, or 10% of the gap (32% at worst), and mostly too high, where guessing mid-gap is 26% off. Any that it didn't find in the gap (6) count as at its edge. That passed our mark. The tests of the method as it's run here weren't blind: the calculation, and our rules for which values count, were refined after results on those cases had been seen, though nothing was fitted to them."}, "values": {"host_band_gap_eV": 5.3, "stable_charges": [1, 0, -1], "transition_levels": [{"charges": "+1/0", "above_valence_band_eV": 0.47, "below_conduction_band_eV": 4.83}, {"charges": "0/-1", "above_valence_band_eV": 4.79, "below_conduction_band_eV": 0.51}]}}, "DD-RSH-CAM": {"method": {"name": "DD-RSH-CAM supercell at one k-point, with the atoms relaxed from where r²SCAN left them after a search in PBEsol, and corrected for its size, with r²SCAN's changes of energy in a larger supercell of 280 atoms", "program": "Our DFT code, after the semilocal runs in VASP 6.6.1, with our own scripts for the search, the relaxations and the size correction", "known_error": "As it's run here, against 31 measured levels of 4d and 5d metals on a site (21 in Si or Ge), this method was 0.17 eV off on average, or 13% of the gap (32% at worst), and mostly too high, where guessing mid-gap is 25% off. Any that it didn't find in the gap (6) count as at its edge. That passed our mark. It gave no value for 2 more. The tests of the method as it's run here weren't blind: the calculation, and our rules for which values count, were refined after results on those cases had been seen, though nothing was fitted to them."}, "values": {"host_band_gap_eV": 5.56, "stable_charges": [1, 0, -1], "transition_levels": [{"charges": "+1/0", "above_valence_band_eV": 0.65, "below_conduction_band_eV": 4.91}, {"charges": "0/-1", "above_valence_band_eV": 4.94, "below_conduction_band_eV": 0.62}], "capture_of_a_carrier": {"charge_before": 1, "captures": "electron", "zero_phonon_line_eV": 4.91, "relaxation_energy_eV": 0.35, "mean_phonon_energy_meV": 92, "huang_rhys_factor": 3.8, "classical_barrier_to_nonradiative_capture_eV": 14.83, "emission_peak_if_radiative_eV": 4.56, "emission_width_at_300_K_eV": 0.44}}}}, "agreement": "The functionals r²SCAN, HSE06 and DD-RSH-CAM agree that this defect can turn positive (a donor level) or negative (an acceptor level), and that it is stable at a charge of +1, 0 and −1. A level counts here however deep it is, and needn't dope the crystal. Of the levels that can be compared, (+1/0) differs most: r²SCAN, HSE06 and DD-RSH-CAM put it 13%, 9% and 12% of the way up their gaps, and differ by 4% of the gap. These results aren't independent: the hybrids start from r²SCAN's structures and spins, or from each other's, and try no other charge, and r²SCAN takes HSE06's band edges.", "formation_energy_from_the_elements_in_mid_gap": {"about": "The guest comes from its element at 0 K, and any atom that it replaces returns to its own, so no compound limits their chemical potentials. The Fermi level is in the middle of HSE06's gap, and each method has its own lowest charge there. The elements have r²SCAN's structures and magnetic orders in each method, but for weak moments and moves worth under 0.05 eV, and any change that r²SCAN found in a larger supercell is added in each. Unless it's noted otherwise, the r²SCAN and rev-vdW-DF2 values are VASP's, shifted by our DFT code's difference from it on single points in r²SCAN. The HSE06 value comes from the same code and supercells as its levels, with no dispersion forces. The rev-vdW-DF2 value comes from single points in VASP on r²SCAN's structures and spins, at each charge within 0.5 eV of the lowest in r²SCAN. HSE06's and rev-vdW-DF2's formation energies haven't been checked against measurements. HSE06's value rests on elemental Zr, and a hybrid is poorly suited to a metal with partly filled d bands.", "r²SCAN": {"program": "VASP, shifted towards our DFT code", "charge": 0, "energy_eV": 13.5}, "HSE06": {"program": "our DFT code", "charge": 0, "energy_eV": 13.41, "by_charge_with_fermi_level_at_valence_band_top_eV": {"+1": 12.94, "0": 13.41, "−1": 18.2}}, "rev-vdW-DF2": {"program": "VASP, shifted towards our DFT code", "charge": 0, "energy_eV": 13.41}, "agreement": {"on_the_sign": "they agree", "spread_eV": 0.09, "spread_as_percent_of_the_mean_size": 1}}, "explaining_quantities": {"about": "These are for the first supercell, and the charges that came out stable, except those whose energy is only an estimate. Each functional relaxes from the last one's structure, and stops once it's predicted to gain under 8 meV more (16 in r²SCAN, after its first step), so distances may be a few hundredths of an Å off its own minimum, or still the last one's. One k-point can split bonds that should be equal, by as much as 6% for a soft centre in a narrow gap, and so a splitting of that size doesn't show a real distortion. A guest's move off its site may be false too. Orbitals are Kohn–Sham ones at the supercell's one k-point, which misses the band edges, and count from that functional's own valence-band top with no correction for the cell's charge, so they aren't transition levels. The nearest atoms needn't all be bonded.", "host_band_edges_on_r²SCAN's_structure_with_the_mean_potentials_aligned": {"r²SCAN": {"valence_band_top_eV": 0.0, "conduction_band_bottom_eV": 4.33}, "HSE06": {"valence_band_top_eV": -0.6, "conduction_band_bottom_eV": 4.7}}, "host_static_permittivity_in_r²SCAN_principal_values": [5.8, 5.8, 5.8], "r²SCAN": {"moments_and_shares": "within VASP's atomic spheres", "nearest_atoms_of_the_replaced_atom_Å": {"C": [1.54, 1.54, 1.54, 1.54]}, "by_charge": {"+1": {"nearest_atoms_Å": {"C": [1.88, 1.89, 1.92, 2.09, 2.25, 2.25, 2.32]}, "guest_off_its_site_Å": 0.43, "largest_move_of_a_host_atom_Å": 0.49, "the_cell's_moment_μB": 1, "moment_on_the_guest_μB": 0.25, "highest_filled_orbital": {"eV": 0.09, "percent_on_the_guest": 24}, "lowest_empty_orbital": {"eV": 0.83, "percent_on_the_guest": 34}}, "0": {"nearest_atoms_Å": {"C": [1.87, 1.88, 1.88, 2.11, 2.24, 2.25, 2.25]}, "guest_off_its_site_Å": 0.45, "largest_move_of_a_host_atom_Å": 0.43, "the_cell's_moment_μB": 0, "highest_filled_orbital": {"eV": 0.62, "percent_on_the_guest": 33}, "lowest_empty_orbital": {"eV": 4.51, "percent_on_the_guest": 60}}, "-1": {"nearest_atoms_Å": {"C": [1.89, 1.9, 1.93, 1.93]}, "guest_off_its_site_Å": 0.09, "largest_move_of_a_host_atom_Å": 0.41, "the_cell's_moment_μB": 1, "moment_on_the_guest_μB": 0.53, "highest_filled_orbital": {"eV": 4.17, "percent_on_the_guest": 72}, "lowest_empty_orbital": {"eV": 4.66, "percent_on_the_guest": 65}}}}, "HSE06": {"moments_and_shares": "Hirshfeld's and Voronoi's, in our DFT code", "nearest_atoms_of_the_replaced_atom_Å": {"C": [1.54, 1.54, 1.54, 1.54]}, "by_charge": {"+1": {"nearest_atoms_Å": {"C": [1.88, 1.88, 1.91, 2.09, 2.24, 2.24, 2.31]}, "guest_off_its_site_Å": 0.45, "largest_move_of_a_host_atom_Å": 0.5, "the_cell's_moment_μB": 1, "moment_on_the_guest_μB": 0.21, "highest_filled_orbital": {"eV": 0.12, "percent_on_the_guest": 14}, "lowest_empty_orbital": {"eV": 1.55, "percent_on_the_guest": 19}}, "0": {"nearest_atoms_Å": {"C": [1.86, 1.87, 1.88, 2.13, 2.23, 2.23, 2.24]}, "guest_off_its_site_Å": 0.48, "largest_move_of_a_host_atom_Å": 0.43, "the_cell's_moment_μB": 0, "highest_filled_orbital": {"eV": 0.64, "percent_on_the_guest": 18}, "lowest_empty_orbital": {"eV": 5.53, "percent_on_the_guest": 30}}, "-1": {"nearest_atoms_Å": {"C": [1.91, 1.91, 1.94, 1.94]}, "guest_off_its_site_Å": 0.09, "largest_move_of_a_host_atom_Å": 0.42, "the_cell's_moment_μB": 1, "moment_on_the_guest_μB": 0.51, "highest_filled_orbital": {"eV": 4.37, "percent_on_the_guest": 46}, "lowest_empty_orbital": {"eV": 5.7, "percent_on_the_guest": 32}}}}, "DD-RSH-CAM": {"moments_and_shares": "Hirshfeld's and Voronoi's, in our DFT code", "nearest_atoms_of_the_replaced_atom_Å": {"C": [1.54, 1.54, 1.54, 1.54]}, "by_charge": {"+1": {"nearest_atoms_Å": {"C": [1.88, 1.88, 1.9, 2.09, 2.24, 2.24, 2.31]}, "guest_off_its_site_Å": 0.45, "largest_move_of_a_host_atom_Å": 0.49, "the_cell's_moment_μB": 1, "moment_on_the_guest_μB": 0.22, "highest_filled_orbital": {"eV": 0.09, "percent_on_the_guest": 14}, "lowest_empty_orbital": {"eV": 1.94, "percent_on_the_guest": 19}}, "0": {"nearest_atoms_Å": {"C": [1.87, 1.87, 1.87, 2.12, 2.23, 2.23, 2.24]}, "guest_off_its_site_Å": 0.48, "largest_move_of_a_host_atom_Å": 0.43, "the_cell's_moment_μB": 0, "highest_filled_orbital": {"eV": 0.61, "percent_on_the_guest": 18}, "lowest_empty_orbital": {"eV": 5.84, "percent_on_the_guest": 28}}, "-1": {"nearest_atoms_Å": {"C": [1.9, 1.91, 1.94, 1.94]}, "guest_off_its_site_Å": 0.09, "largest_move_of_a_host_atom_Å": 0.42, "the_cell's_moment_μB": 1, "moment_on_the_guest_μB": 0.5, "highest_filled_orbital": {"eV": 4.32, "percent_on_the_guest": 45}, "lowest_empty_orbital": {"eV": 5.98, "percent_on_the_guest": 31}}}}}, "structure": {"host": {"relaxed_in": "r²SCAN", "relaxed_by": "our DFT code", "origin_choice": 2, "cell": {"a": 3.56}, "sites": [["C", "8a", 0.125, 0.125, 0.125]], "starting_structure": "a measured one from the Crystallography Open Database"}, "defect_in_r²SCAN": {"supercell_vectors_Å": [[7.119, -7.119, 0.0], [7.119, 0.0, 7.119], [0.0, -7.119, 7.119]], "the_16_nearest_atoms_from_the_guest_by_charge_Å": {"+1": [["C", -0.78, -1.41, -0.97], ["C", -0.77, 0.98, 1.42], ["C", 1.49, 0.86, -0.84], ["C", 1.31, -1.14, 1.15], ["C", -1.5, -0.24, -1.65], ["C", -1.5, 1.66, 0.25], ["C", 0.39, 1.63, -1.61], ["C", -1.48, -2.03, 0.18], ["C", -1.48, -0.16, 2.04], ["C", -2.35, 0.69, -0.68], ["C", -0.54, 0.69, -2.49], ["C", 0.34, -2.04, -1.65], ["C", -0.54, 2.5, -0.67], ["C", 0.34, 1.66, 2.05], ["C", 2.18, -0.17, -1.62], ["C", 2.18, 1.64, 0.19]], "0": [["C", -0.83, 0.84, 1.46], ["C", -0.83, -1.46, -0.84], ["C", 1.47, 0.83, -0.83], ["C", 1.24, -1.21, 1.21], ["C", -1.56, 1.58, 0.32], ["C", -1.56, -0.32, -1.58], ["C", 0.34, 1.57, -1.58], ["C", -2.41, 0.62, -0.62], ["C", -0.6, 2.43, -0.62], ["C", -0.6, 0.61, -2.43], ["C", -1.56, -0.24, 2.11], ["C", -1.56, -2.11, 0.24], ["C", 0.26, 1.57, 2.11], ["C", 0.26, -2.11, -1.58], ["C", 2.13, 1.57, 0.24], ["C", 2.13, -0.24, -1.58]], "-1": [["C", -1.02, 1.12, 1.12], ["C", -1.03, -1.14, -1.12], ["C", 1.2, -1.07, 1.07], ["C", 1.21, 1.07, -1.07], ["C", -1.74, -0.04, -1.83], ["C", -1.74, 0.03, 1.83], ["C", -1.74, 1.83, 0.04], ["C", -1.74, -1.84, -0.04], ["C", 0.13, 1.8, -1.8], ["C", 0.13, -1.81, 1.8], ["C", 0.07, 1.82, 1.82], ["C", 0.07, -1.83, -1.82], ["C", 1.92, -0.03, 1.81], ["C", 1.92, 0.02, -1.81], ["C", 1.93, 1.81, -0.02], ["C", 1.92, -1.82, 0.02]]}}}, "notes": {"on all the methods": ["Charges from +2 to −2 were calculated, in a supercell of 128 atoms whose images lie 10.1 Å apart. There, at one mean-value k-point, away from Γ, VASP relaxed 70 defect structures with PBEsol, and then, with r²SCAN, the best at each charge that the defect held. A relaxation stops, often at its first step in the second functional, once it is predicted to gain under 4 meV more in the first or 8 meV in the second (16 after its first step), and that gain is counted. One that runs out of steps may have up to 50 meV left. The size correction (after Kumagai and Oba) uses a static permittivity of 5.8. Of the structures in PBEsol, 48 began from random distortions, at charges of +2, +1, 0 and −1. Where PBEsol left other forms near the best there, the lowest few were relaxed in r²SCAN too. Last, one in PBEsol began from the best structure of a nearby charge. That stage, with its finds carried to nearby charges, lowered the first supercell's own state by 0.17 eV at 0.", "At a charge of −1 the larger supercell changed the energy by far more than is usual, so the two cells may have relaxed to different structures, and the energies and levels there are less sure.", "Only the nearest neighbours are listed, so longer bonds may be left out.", "Every value leaves out spin–orbit coupling, which in r²SCAN hardly changes the host's gap.", "The host was relaxed with its symmetry kept. On a coarser k-mesh that both codes took, VASP's gap with the supercell's PAW files differs from our DFT code's in HSE06 by −0.018 eV (−0.3%), and in DD-RSH-CAM by −0.009 eV (−0.2%).", "DD-RSH-CAM's share of exact exchange comes from the electronic permittivity in r²SCAN, and wasn't made self-consistent. Fitted to the screening in the random-phase approximation on r²SCAN's bands, its inverse range is 1.68 Å⁻¹.", "The search can still miss a lower structure. In 91 settled defects of a random sample, twelve further random starting structures at each charge that they held lowered the least energy at some Fermi level by over 0.1 eV in 11, in r²SCAN's first supercell. The median of those falls was 0.4 eV (17% of the gap), and the largest 1.9 eV. Counting unstable charges too, 27 of 424 states fell by over 0.1 eV. This record's values include no such further random structures.", "At a charge of 0, the stage with random starts replaced the search's earlier state, for a gain of under 0.5 eV. That earlier state didn't go on to any larger supercell or hybrid, where it could be the lower. ", "To scale any error here, 0.1 eV is 1.9% of this crystal's gap in HSE06. The tests and other runs of ours that the methods' notes cite mostly used earlier builds of the programs."], "on r²SCAN": ["Aligned by the mean electrostatic potential, HSE06's valence-band top lies 0.60 eV below r²SCAN's, and its conduction-band bottom 0.38 eV above r²SCAN's, whose gap is 4.33 eV with the supercell's settings. Unless it is said below, a deep level stays put while those edges move, so its depth changes by that edge's shift.", "With r²SCAN, VASP also relaxed the states that are stable or nearly so in a larger supercell, of 280 atoms whose images lie 12.8 Å apart, and corrected them likewise. That changed their energies by +0.26 eV at +2, −0.03 eV at +1, −0.31 eV at 0 and −0.65 eV at −1. The results include those changes, while the structures are the first cell's. Any other charge takes the change of the nearest one that was repeated. Counting from the valence-band top, the first cell alone gave (+1/0) at 0.97 eV; (0/−1) at 5.10 eV. A still larger cell might move (+1/0), (0/−1) and the formation energy by up to as much again, either way.", "At a charge of 0, it has 7 C at 1.87 to 2.25 Å, where C had 4 C at 1.54 Å, and lies 0.5 Å off the site. At a charge of −1, with one unpaired electron and 70% of the atoms' spin on one Zr, it has 4 C at 1.89 to 1.93 Å, where C had 4 C at 1.54 Å. At a charge of +1, with one unpaired electron and 68% of the atoms' spin on one Zr and two C, it has 6 C at 1.88 to 2.25 Å, where C had 4 C at 1.54 Å, and lies 0.4 Å off the site.", "At a charge of +1 the defect can capture an electron from the conduction-band bottom, which frees 4.61 eV. The atoms then move, by 1.2 amu^½ Å in mass-weighted distance, and give 0.29 eV to phonons, so the emission peaks at 4.32 eV. That relaxation includes its change of −0.01 eV from the first supercell to the larger one in r²SCAN, since that cell changed the two charges' energies unequally. By the forces that set off that motion, the phonons' mean energy is 93 meV, and so the Huang–Rhys factor is 3.1. That makes the band 0.39 eV wide at half its height in the cold, and 0.40 eV at 300 K. The two states' parabolas cross 16.1 eV up, which is the classical barrier to capture without light. Any error in HSE06's gap passes into these energies. Stiff modes rule the phonons' mean energy, so the Huang–Rhys factor is a lower bound. This isn't the light of a transition within Zr's own d or f shells, which wasn't calculated. In our tests of an earlier version of this method in GaN, emission peaks were 0.15 to 0.9 eV too low, or 4 to 26% of its gap.", "Where Zr has a partly filled d or f shell, its levels are less sure, since r²SCAN misplaces such a shell.", "The supercell's shape and volume were held, and the strain around this Zr reaches its images, so the formation energies may be too high or too low.", "The size correction reaches 1.8 eV in the first supercell, so the energy at a charge of +2 is less sure. HSE06 often makes so wide a gap too narrow, by a few tenths of an eV or, in the widest, by over 2 eV, so levels may lie further from one edge or both than is given, and one just inside the true gap may be missed. The edges' error also passes into the formation energies of charged states, and of those with a shallow or localised carrier.", "The chemical potentials rest on energies at 0 K in r²SCAN, by our DFT code, of the elements, the host and any competing phases, each relaxed within its symmetry and searched for lower magnetic states in small cells. Those phases were picked from lists of known and predicted crystals by earlier calculations and learned potentials' estimates, so one may have been missed. Unmeasured cells that seem to be only the host with a little of the guest weren't counted.", "Carbon's chemical potential is diamond's own, counted from graphite."], "on HSE06": ["Our DFT code then relaxed the perfect cell and six of the defect's structures in HSE06, on the same lattice. The perfect cell's atoms hardly moved. The valence-band top is the perfect cell's highest level, moved by HSE06's step from its k-point to the true top, and the gap of 5.3 eV is HSE06's by our DFT code.", "At each structure's end our DFT code searched for a lower electronic state, with the net spin free. The atoms were held in that search, so it can miss a state that is lower only once they have moved. For the states that count it found none more than 0.03 eV lower.", "With r²SCAN, VASP also relaxed the states that are stable or nearly so in a larger supercell, of 280 atoms whose images lie 12.8 Å apart, and corrected them likewise. That changed their energies by +0.26 eV at +2, −0.03 eV at +1, −0.31 eV at 0 and −0.65 eV at −1. HSE06 wasn't run in that cell, and its energies at those charges are given the same changes. A still larger cell might move a level by up to as much again, either way. Any other charge takes the change of the nearest one that was repeated.", "As the Fermi level rises through the gap, the defect's charge goes from +1 to 0, then −1. (+1/0) lies 0.47 eV above the valence-band top and 4.83 eV below the conduction-band bottom. (0/−1) lies 4.79 eV above the valence-band top and 0.51 eV below the conduction-band bottom.", "Counting from the valence-band top, the study from r²SCAN's energies, in the same gap, has (+1/0) at 0.69 eV; (0/−1) at 4.76 eV.", "At a charge of 0, it has 7 C at 1.86 to 2.24 Å, where C had 4 C at 1.54 Å, and lies 0.5 Å off the site. At a charge of +1, with one unpaired electron and 58% of the atoms' spin on one Zr and two C, it has 6 C at 1.88 to 2.24 Å, where C had 4 C at 1.54 Å, and lies 0.4 Å off the site. At a charge of −1, with one unpaired electron and 51% of the atoms' spin on one Zr, it has 4 C at 1.91 to 1.94 Å, where C had 4 C at 1.54 Å.", "The defect's own relaxation in HSE06 gained 0.01 eV at +2, 0.00 eV at +1, 0.00 eV at 0, 0.02 eV at −1 and 0.02 eV at −2.", "At a charge of −1 the defect can capture a hole from the valence-band top, which frees 4.79 eV. Its luminescence isn't settled, since its relaxation energy depends too much on the supercell. The atoms then move, by 4.1 amu^½ Å in mass-weighted distance. Any error in HSE06's gap passes into these energies.", "Where Zr has a partly filled d or f shell, its levels are less sure, since its starting structures and spins come from semilocal functionals, and a hybrid too can misplace such a shell.", "HSE06 often makes so wide a gap too narrow, by a few tenths of an eV or, in the widest, by over 2 eV, so levels may lie further from one edge or both than is given, and one just inside the true gap may be missed."], "on DD-RSH-CAM": ["Our DFT code then relaxed the perfect cell and six of the defect's structures in DD-RSH-CAM, on the same lattice. The perfect cell's atoms hardly moved. The valence-band top is the perfect cell's highest level, moved by DD-RSH-CAM's step from its k-point to the true top, and the gap of 5.6 eV is DD-RSH-CAM's by our DFT code. DD-RSH-CAM's share of exact exchange falls from 100% at short range to 17% at long range, which is the inverse of the crystal's electronic permittivity, and is half way between at 0.3 Å.", "At each structure's end our DFT code searched for a lower electronic state, with the net spin free. The atoms were held in that search, so it can miss a state that is lower only once they have moved. For the states that count it found none more than 0.03 eV lower.", "With r²SCAN, VASP also relaxed the states that are stable or nearly so in a larger supercell, of 280 atoms whose images lie 12.8 Å apart, and corrected them likewise. That changed their energies by +0.26 eV at +2, −0.03 eV at +1, −0.31 eV at 0 and −0.65 eV at −1. DD-RSH-CAM wasn't run in that cell, and its energies at those charges are given the same changes. A still larger cell might move a level by up to as much again, either way. Any other charge takes the change of the nearest one that was repeated.", "As the Fermi level rises through the gap, the defect's charge goes from +1 to 0, then −1. (+1/0) lies 0.65 eV above the valence-band top and 4.91 eV below the conduction-band bottom. (0/−1) lies 4.94 eV above the valence-band top and 0.62 eV below the conduction-band bottom.", "Counting from the valence-band top, the study from r²SCAN's energies, in HSE06's gap of 5.3 eV, has (+1/0) at 0.69 eV; (0/−1) at 4.76 eV. That puts (+1/0) 4.61 eV and (0/−1) 0.54 eV below HSE06's conduction-band bottom.", "At a charge of 0, it has 7 C at 1.87 to 2.24 Å, where C had 4 C at 1.54 Å, and lies 0.5 Å off the site. At a charge of +1, with one unpaired electron and 59% of the atoms' spin on one Zr and two C, it has 6 C at 1.88 to 2.24 Å, where C had 4 C at 1.54 Å, and lies 0.5 Å off the site. At a charge of −1, with one unpaired electron and 50% of the atoms' spin on one Zr, it has 4 C at 1.90 to 1.94 Å, where C had 4 C at 1.54 Å.", "The defect's own relaxation in DD-RSH-CAM gained 0.01 eV at +2, 0.01 eV at +1, 0.01 eV at 0, 0.01 eV at −1 and 0.01 eV at −2.", "At a charge of +1 the defect can capture an electron from the conduction-band bottom, which frees 4.91 eV. The atoms then move, by 1.3 amu^½ Å in mass-weighted distance, and give 0.35 eV to phonons, so the emission peaks at 4.56 eV. By the forces that set off that motion, the phonons' mean energy is 92 meV, and so the Huang–Rhys factor is 3.8. That makes the band 0.42 eV wide at half its height in the cold, and 0.44 eV at 300 K. The two states' parabolas cross 14.8 eV up, which is the classical barrier to capture without light. Any error in DD-RSH-CAM's gap passes into these energies. Stiff modes rule the phonons' mean energy, so the Huang–Rhys factor is a lower bound. This isn't the light of a transition within Zr's own d or f shells, which wasn't calculated. This hybrid's light, as it's calculated here, wasn't checked against measurement.", "Where Zr has a partly filled d or f shell, its levels are less sure, since its starting structures and spins come from semilocal functionals, and a hybrid too can misplace such a shell."]}, "run_times": ["HSE06 single point, with a search for lower states, in our DFT code (128 atoms): 159 s on 8 vCPUs (AMD EPYC).", "HSE06 relaxation, with a search for lower states, in our DFT code, 7 runs (128 atoms): 114 to 1,078 s each on 8 vCPUs (AMD EPYC, Intel Xeon).", "HSE06 band edges of the host in our DFT code (2 atoms): 4 s on 16 vCPUs (AMD EPYC).", "DD-RSH-CAM single point, with a search for lower states, in our DFT code (128 atoms): 202 s on 8 vCPUs (AMD EPYC).", "DD-RSH-CAM relaxation, with a search for lower states, in our DFT code, 7 runs (128 atoms): 118 to 1,209 s each on 8 vCPUs (AMD EPYC).", "DD-RSH-CAM band edges of the host in our DFT code (2 atoms): 6 s on 16 vCPUs (AMD EPYC).", "HSE06 single point, with a search for lower states, in our DFT code (128 atoms): 9 s on one H200.", "DD-RSH-CAM single point, with a search for lower states, in our DFT code (128 atoms): 13 s on one H200.", "HSE06 single point of a reference in our DFT code, 2 runs (2 to 4 atoms): 16 to 31 s each on 8 vCPUs (AMD EPYC).", "r²SCAN single point, with a search for lower states, in our DFT code, 4 runs (128 atoms): 28 to 79 s each on 8 vCPUs (AMD EPYC).", "r²SCAN single point of a reference in our DFT code, 2 runs (2 to 4 atoms): 4 to 11 s each on 8 vCPUs (AMD EPYC, Intel Xeon).", "G₀W₀ of the host in our DFT code (2 atoms): 8 s on 16 vCPUs (AMD EPYC).", "G₀W₀ of a doped supercell in our DFT code (128 atoms): 77 s on 16 vCPUs (AMD EPYC)."]}